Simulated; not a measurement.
{"formula": "C18H30CdN4O6S2", "space_group": "P-1", "property": "spin–orbit splittings at the band edges", "method": {"name": "r²SCAN with spin–orbit coupling", "program": "dft", "known_error": "In our tests on 11 semiconductors with no atom heavier than tellurium, r²SCAN's split-off energies were typically 5% under the measured ones (in Carrier and Wei, arXiv:cond-mat/0403409), while its gaps are usually too narrow, and its spin splittings have had only one test against measurement (Sakano et al., arXiv:1205.3005)."}, "notes": ["The bands, and so the gap, were made self-consistent with spin–orbit coupling, with no atom moved.", "The crystal has an inversion, which with time reversal keeps every level twofold, so no band's spins are split.", "Coordinates of k are in the reciprocal axes of the conventional cell.", "The remaining notes are on the crystal's structure and ground state.", "The gap in r²SCAN+rVV10 is typically 20 to 30% too narrow, by our tests."], "structure": {"cell": {"a": 8.255, "b": 8.385, "c": 8.432, "alpha": 88.03, "beta": 67.4, "gamma": 91.34}, "sites": [["N", "2i", 0.1271, 0.8856, 0.7283], ["N", "2i", 0.2277, 0.188, 0.8467], ["H", "2i", 0.0316, 0.6474, 0.7632], ["H", "2i", 0.0555, 0.9066, 0.6551], ["H", "2i", 0.0727, 0.3811, 0.8456], ["H", "2i", 0.1743, 0.3909, 0.9963], ["H", "2i", 0.1411, 0.5106, 0.4102], ["H", "2i", 0.1727, 0.1919, 0.6262], ["H", "2i", 0.2471, 0.6771, 0.6061], ["H", "2i", 0.2088, 0.6863, 0.8287], ["H", "2i", 0.2382, 0.2321, 0.3515], ["H", "2i", 0.301, 0.4319, 0.7747], ["H", "2i", 0.3324, 0.1629, 0.8781], ["H", "2i", 0.3518, 0.9493, 0.5058], ["H", "2i", 0.3863, 0.9296, 0.7009], ["H", "2i", 0.3998, 0.2158, 0.5846], ["H", "2i", 0.4825, 0.1742, 0.0874], ["Cd", "1a", 0, 0, 0], ["C", "2i", 0.1556, 0.714, 0.7314], ["C", "2i", 0.1923, 0.3577, 0.8672], ["C", "2i", 0.2486, 0.4855, 0.2917], ["C", "2i", 0.2771, 0.1508, 0.6653], ["C", "2i", 0.2971, 0.9736, 0.6426], ["C", "2i", 0.305, 0.3285, 0.2586], ["C", "2i", 0.3289, 0.6084, 0.173], ["C", "2i", 0.4422, 0.296, 0.1095], ["C", "2i", 0.4711, 0.5802, 0.0154], ["O", "2i", 0.1042, 0.7937, 0.3854], ["O", "2i", 0.1987, 0.8518, 0.0764], ["O", "2i", 0.4006, 0.9031, 0.218], ["S", "2i", 0.2513, 0.8056, 0.2195]], "relaxed_in": "r²SCAN+rVV10", "starting_structure": "a measured one from the Crystallography Open Database"}, "values": {"r²SCAN_gap_without_the_coupling_eV": 2.92, "r²SCAN_gap_with_the_coupling_eV": 2.92, "valence_top_at": "Γ", "conduction_bottom_at": "zone-boundary point k = (0, 0, 0.5)", "valence_spin_splitting_meV": 0, "valence_spin_splitting_coefficient_α_eV_Å": 0, "conduction_spin_splitting_meV": 0, "conduction_spin_splitting_coefficient_α_eV_Å": 0}, "ground_state": {"method": "r²SCAN+rVV10", "program": "dft", "energy_above_hull_meV_per_atom": 168, "magnetic_order": "none"}, "notes_on_the_results": {"notes": ["Without the coupling, neither edge is a threefold level that lies clear of the other bands, so no split-off energy is given.", "The remaining notes are on the crystal's structure and ground state.", "Its volume ends 5% smaller than in the measured structure from which it began. The calculation leaves out thermal and zero-point expansion."]}, "run_times": {"this_property": ["r²SCAN single point, 2 runs (61 atoms): 11 s (3×3×3 k-mesh) and 21 s (80 k-points) on 16 vCPUs (AMD EPYC).", "r²SCAN single point with band energies, 2 runs (61 atoms, 3×3×3 k-mesh): 17 s (bands at 38 k-points) and 34 s (bands at 106 k-points) on 16 vCPUs (AMD EPYC).", "r²SCAN+SOC single point with band energies (61 atoms, 3×3×3 k-mesh, with a search for the band edges over many further k-points): 36 s on 16 vCPUs (AMD EPYC).", "Together these used 32 vCPU-minutes."]}}